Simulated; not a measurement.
{"formula": "Y2HfIr2In3", "space_group": "Amm2", "property": "Bader charges", "method": {"name": "r²SCAN, with Bader's analysis of the density", "program": "our DFT code", "known_error": "In our tests on over 100 crystals, our DFT code's and VASP's mean charges of an element differed by 0.01 e in the median, and by about 0.3 e at most, in perchlorates, where our DFT code's match a calculation with all the electrons."}, "notes": ["Sites are numbered by element in the order of the structure's list, and are given only where an element's atoms differ by 0.05 e or more.", "A Bader charge is not an oxidation state: in a salt it's usually smaller, and in an alloy it also counts how the atoms share the space.", "Our own script averages the atoms' charges, and gives any maximum of the density on a bond between two like atoms of a non-metal or metalloid to those atoms.", "Electrons between the atoms, as in an electride, count as an atom's unless the density has a maximum there.", "The values leave out spin–orbit coupling."], "values": {"mean_charges_e": {"Y": 1.65, "Hf": 1.65, "Ir": -1.91, "In": -0.38}, "charges_of_unlike_sites_e": {"In1": -0.34, "In2": -0.4}, "mean_basin_volumes_Å3": {"Y": 15.1, "Hf": 14.6, "Ir": 26.6, "In": 25.7}}, "structure": {"cell": {"a": 3.491, "b": 13.123, "c": 7.633}, "sites": [["Y", "4d", 0, 0.2103, 0], ["Hf", "2a", 0, 0, 0.3579], ["Ir", "4e", 0.5, 0.1537, 0.2952], ["In", "2b", 0.5, 0, 0.0207], ["In", "4e", 0.5, 0.1139, 0.6686]], "relaxed_in": "r²SCAN", "starting_structure": "a calculated one from the Open Quantum Materials Database"}, "ground_state": {"method": "r²SCAN", "program": "our DFT code", "energy_above_hull_meV_per_atom": 98, "magnetic_order": "none"}, "run_times": {"this_property": ["Our DFT code, r²SCAN single point with Bader charges (8 atoms, 528 k-points): 55 s on 4 vCPUs (AMD EPYC)."]}}